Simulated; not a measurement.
{"formula": "NaBa3TaO6", "space_group": "R-3c", "property": "point defect", "of": {"defect": "La on Ba's site"}, "method": {"name": "HSE06 supercell at one k-point, with the atoms held where r²SCAN left them after a search in PBEsol, and corrected for its size", "program": "VASP 6.6.1, with our DFT code for the band gap and the permittivities, and pydefect 0.10.1 for the correction"}, "notes": ["Charges from +1 to −1 were calculated, in a supercell of 66 atoms whose images lie 10.3 Å apart. There, at one mean-value k-point, away from Γ, VASP relaxed ten defect structures with PBEsol, and then, with r²SCAN, the best at each charge that the defect held. A relaxation stops, often at its first step in the second functional, once it is predicted to gain under 4 meV more in the first or 8 meV in the second, and that gain is counted. One that runs out of steps may have up to 50 meV left. The size correction (after Kumagai and Oba) uses a static permittivity of 15 to 22 by axis.", "Only the nearest neighbours are listed, so longer bonds may be left out.", "In such a compound of Ta, HSE06's gap may be too wide as well as too narrow, and the levels' depths err with it.", "The remaining notes are on the crystal's structure and ground state.", "In a wide-gap oxide of Ti, V, Nb, Ta, Mo or W, the gap in r²SCAN is typically 0 to 15% below the measured edge of absorption, by our tests."], "caution": "Some of these results are doubtful; see the notes after them.", "structure": {"cell": {"a": 10.296, "c": 11.936}, "sites": [["Na", "6a", 0, 0, 0.25], ["Ba", "18e", 0.3513, 0, 0.25], ["Ta", "6b", 0, 0, 0], ["O", "36f", 0.0202, 0.1683, 0.4021]], "relaxed_in": "r²SCAN", "starting_structure": "a calculated one from the Materials Project"}, "values": {"host_band_gap_eV": 4.92, "stable_charges": null, "transition_levels": [{"charges": "+1/0", "above_valence_band_eV": null, "below_conduction_band_eV": null}]}, "ground_state": {"method": "r²SCAN", "program": "our DFT code", "energy_above_hull_meV_per_atom": 0, "magnetic_order": "none"}, "notes_on_the_results": {"notes": ["VASP then ran HSE06 on two of the defect's structures and on the perfect cell, with the atoms held. Those are the states that were stable in r²SCAN or might become so, with any other spin that lay lowest in PBEsol but that neither of the two could hold, and the hybrid hasn't tested any other charge. The valence-band top is the perfect cell's highest level, moved by r²SCAN's step from its k-point to the true top, and the gap of 4.9 eV is HSE06's by our DFT code. These values leave out spin–orbit coupling, which hardly changes the ground state's gap.", "The study in r²SCAN has these doubts. At a charge of 0 the electron settles on La, whose empty 4f levels r²SCAN puts too low, so that charge's energy and levels aren't settled. The hybrid ran only on its structures, so a level beside a charge of 0 isn't settled here either.", "As the Fermi level rises through the gap, the defect's charge seems to go from +1 to 0. (+1/0) isn't settled, and came out 4.84 eV above the valence-band top and 0.08 eV below the conduction-band bottom. No negative state was found to be stable in the gap (but no starting structure put a second electron into the first one's distortion).", "Counting from the valence-band top, the study from r²SCAN's energies, in the same gap, has (+1/0) at 4.67 eV. That study's energy at a charge of 0 isn't plain r²SCAN's, whose self-interaction tends to spread a carrier. The trapped electron's energy is taken from its orbital, as calculated in the same structure without that carrier. Not all of that study's levels are settled.", "At a charge of +1, it has 8 O at 2.46 to 3.14 Å, where Ba had 8 O at 2.70 to 3.00 Å. At a charge of 0, with one unpaired electron and 34% of the atoms' spin on one La, it has 8 O at 2.59 to 2.92 Å, where Ba had 8 O at 2.70 to 3.00 Å.", "Where La has a partly filled d or f shell, its levels are less sure, since its structures and spins come from semilocal functionals, and a hybrid too can misplace such a shell. At a charge of −1 the extra electrons spread widely from each of the search's usual starting structures that settled in PBEsol, whose conduction band lies too low. So four distorted starting structures were relaxed again at a k-point where that band lies 0.30 eV higher. None gave a settled structure with those electrons localised in the gap. A DX centre isn't ruled out."], "on_the_method": {"known_error": "Twenty donors' levels were 0.13 eV from measured ones on average, but the eight deeper than 0.1 eV were 0.3 off and the worst 1.2."}}, "run_times": {"this_property": ["Our DFT code, r²SCAN single point (22 atoms, 32 k-points): 14 s on 4 vCPUs (Intel Xeon).", "Our DFT code, HSE06 single point with band energies (22 atoms, 3×3×3 k-mesh, bands at 1 k-point): 92 s on 16 vCPUs (Intel Xeon).", "Our DFT code, r²SCAN single point with band energies (22 atoms, 54 k-points, bands at 4 k-points): 16 s on 4 vCPUs (Intel Xeon).", "Our DFT code, r²SCAN DFPT Γ-point phonons, permittivity and Born charges with their ground state (22 atoms, 32 k-points, further k-points of its own for the field's response): 48 s on 16 vCPUs (AMD EPYC).", "pydefect, finite-size charge corrections, 18 runs: 2 to 4 s each on 4 vCPUs, summing to 53 s.", "Its runs, timed or not, include those on the perfect crystal, and the semilocal search for the defect's structures."]}}